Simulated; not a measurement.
{"formula": "C22H16Cd2N6O8", "space_group": "P-1", "property": "band gap", "method": {"name": "HSE06, without phonons or spin–orbit coupling, but for the values that name the coupling", "program": "dft", "known_error": "In our tests on 150 semiconductors to which it gave 1 to 4 eV, HSE06 missed the measured gap by 0.3 eV on average, and was up to about 1 eV too narrow in ionic ones."}, "notes": ["Coordinates of k are in the reciprocal axes of the conventional cell."], "caution": "The crystal's structure or ground state is in some doubt; see the notes after the results.", "values": {"band_gap_eV": 2.81, "gap_type": "indirect", "valence_top_at": "zone-boundary point k = (0.5, 0, 0)", "conduction_bottom_at": "zone-boundary point k = (0, 0.5, 0.5)", "least_direct_gap_eV": 2.93, "least_direct_gap_at": "zone-boundary point k = (0.5, 0.5, 0)", "band_gap_with_spin_orbit_eV": 2.81}, "structure": {"cell": {"a": 7.32, "b": 8.474, "c": 9.728, "alpha": 83.35, "beta": 68.65, "gamma": 84.14}, "sites": [["Cd", "2i", 0.2365, 0.0896, 0.0299], ["C", "2i", -0.0212, 0.6548, 0.5485], ["C", "2i", 0.1149, 0.6178, 0.3922], ["C", "2i", 0.0698, 0.3511, 0.8343], ["C", "2i", 0.0804, 0.4875, 0.7328], ["C", "2i", 0.1609, 0.9595, 0.7683], ["C", "2i", 0.3134, 0.0067, 0.495], ["C", "2i", 0.3277, 0.4319, 0.8856], ["C", "2i", 0.3282, 0.5693, 0.7938], ["C", "2i", 0.3379, 0.981, 0.6314], ["C", "2i", 0.4268, 0.0507, 0.2246], ["C", "2i", 0.4729, 0.026, 0.3637], ["O", "2i", -0.0048, 0.9869, 0.7552], ["O", "2i", 0.183, 0.9148, 0.8906], ["O", "2i", 0.3588, 0.1854, 0.1916], ["O", "2i", 0.4418, 0.93, 0.1536], ["N", "2i", -0.04, 0.5135, 0.6524], ["N", "2i", 0.1939, 0.3254, 0.9062], ["N", "2i", 0.2079, 0.5975, 0.7177], ["H", "2i", -0.0396, 0.2649, 0.8587], ["H", "2i", 0.1683, 0.3083, 0.4525], ["H", "2i", 0.1243, 0.724, 0.316], ["H", "2i", 0.0316, 0.7495, 0.5877], ["H", "2i", 0.1665, 0.0108, 0.4923], ["H", "2i", 0.2633, 0.5816, 0.3911], ["H", "2i", 0.4299, 0.405, 0.9435], ["H", "2i", 0.4301, 0.6591, 0.781]], "relaxed_in": "r²SCAN+rVV10", "starting_structure": "a measured one from the Crystallography Open Database"}, "ground_state": {"method": "r²SCAN+rVV10", "program": "dft", "energy_above_hull_meV_per_atom": 211, "band_gap_eV": 2.08, "magnetic_order": "none"}, "notes_on_the_results": {"notes": ["Spin–orbit coupling doesn't change the gap in r²SCAN on this structure, and so is taken not to change HSE06's.", "The remaining notes are on the crystal's structure and ground state.", "The crystal's relaxation moved far from the starting structure."]}, "run_times": {"this_property": ["HSE06 single point with band energies (54 atoms, 18 k-points, bands at 7 k-points): 53 s on 32 vCPUs (AMD EPYC).", "r²SCAN single point, 2 runs (54 atoms): 10 s (18 k-points) and 52 s (72 k-points) on 16 vCPUs (AMD EPYC).", "r²SCAN single point with band energies, 3 runs (54 atoms, 18 k-points): from 14 s (bands at 15 k-points) to 35 s (bands at 84 k-points) on 16 vCPUs (AMD EPYC), summing to 65 s.", "r²SCAN+SOC single point with band energies (54 atoms, 18 k-points, with a search for the band edges over many further k-points): 42 s on 16 vCPUs (AMD EPYC).", "Together these used 73 vCPU-minutes.", "Of these, the runs added for a study of the band edges with spin–orbit coupling (methods run: r²SCAN, r²SCAN+SOC) used 45 vCPU-minutes.", "A calculation may also rest on runs that weren't added for it."]}}